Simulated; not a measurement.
{"formula": "Cs2(OH)I", "space_group": "P2_1/m", "property": "orbital make-up of the electronic states", "method": {"name": "r²SCAN+rVV10, with Löwdin's projections of the states", "program": "our DFT code", "known_error": "In our tests on 61 crystals, our DFT code and VASP agreed within 0.05 eV on a centre and 1 point on a share nine times in ten, but another choice of orbitals often changes a share by 10 to 60% of itself, and typically moves a centre by 0.1 eV, or by 0.3 for an early metal's d and 0.7 for a metal's p."}, "notes": ["Our DFT code projects the states on free atoms' orbitals, made orthogonal by Löwdin's method, and our own script averages over energy, so counts and shares are approximate.", "A shell's centre is the mean energy of the middle 80% of its filled states, over all its element's atoms, and its marks are the means around their 10% and 90% points. Its count includes its share of the bonds, so a formally empty shell has one too.", "What a shell has below the lowest energy that is counted, as in the 2s bands of N, O and F, is left out, so its count can be short.", "Energies are from the valence-band top, and states are counted down to −12 eV, or −17 for Cs 5p. A shell may have gaps between its marks, so its centre is a mean and needn't be a level. Weight in a distant band can pull a mark far out, and the centre too.", "The shares of the highest filled and the lowest empty state are means over any states that are degenerate with them. Those within 0.3 eV can differ, since a flatter band nearby can outweigh that state.", "The empty d shell of Cs isn't projected on, so the other atoms' shares take in part of that weight.", "These states are calculated without spin–orbit coupling, which would split Cs 5p and I 5p.", "The remaining notes are on the crystal's structure and ground state.", "The gap in r²SCAN+rVV10 is typically 20 to 30% too narrow, by our tests."], "caution": "Some of these results are doubtful; see the notes after them.", "values": {"filled_shells": {"Cs 5p": {"electrons_per_atom": 6.0, "centre_eV": -7.06, "lower_mark_eV": -7.4, "upper_mark_eV": -6.7}, "O 2p": {"electrons_per_atom": 5.3, "centre_eV": -1.08, "lower_mark_eV": -4.2, "upper_mark_eV": -0.1}, "H 1s": {"electrons_per_atom": 0.3, "centre_eV": -3.8, "lower_mark_eV": -5.0, "upper_mark_eV": -3.6}, "I 5p": {"electrons_per_atom": 5.7, "centre_eV": -0.85, "lower_mark_eV": -1.1, "upper_mark_eV": -0.4}}, "shares_within_0.3_eV_of_the_valence_band_top_percent": {"O 2p": 82, "I 5p": 12, "the rest": 6}, "shares_within_0.3_eV_of_the_conduction_band_bottom_percent": {"I 5p": 1, "H 1s": 1, "O 2p": 1, "the rest": 97}, "shares_of_the_highest_filled_state_percent": {"O 2p": 50, "I 5p": 46, "the rest": 4}, "shares_of_the_lowest_empty_state_percent": {"H 1s": 1, "the rest": 99}}, "structure": {"cell": {"a": 7.628, "b": 4.671, "c": 9.918, "beta": 109.32}, "sites": [["Cs", "2e", 0.1957, 0.25, 0.3688], ["Cs", "2e", 0.2094, 0.25, 0.9674], ["O", "2e", 0.8186, 0.25, 0.8353], ["H", "2e", 0.6844, 0.25, 0.7981], ["I", "2e", 0.6659, 0.25, 0.3018]], "relaxed_in": "r²SCAN+rVV10", "starting_structure": "a calculated one, made by putting other elements into a structure from the Materials Project or the Crystallography Open Database and relaxing it with the learned potential PET-OMat"}, "ground_state": {"method": "r²SCAN+rVV10", "program": "our DFT code", "energy_above_hull_meV_per_atom": 22, "magnetic_order": "none"}, "notes_on_the_results": {"notes": ["The highest energy at which Cs 5p holds most of the states is −6.65 eV, and the next band begins 2.70 eV above that.", "The rest of the states lies in shells that aren't named, such as most elements' outer s, or in no orbital, as between the atoms. At the conduction-band bottom it is so large that the named shells are a poor description. Most metals' empty p shells aren't projected on, so their neighbours' counts and shares take in part of that weight."]}, "run_times": {"this_property": ["Our DFT code, r²SCAN+rVV10 single point with density of states (10 atoms, 72 k-points, 576-point k-mesh for the density of states): 31 s on 16 vCPUs (Intel Xeon)."]}}